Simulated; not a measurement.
{"formula": "CsBCl3", "space_group": "Pnnm", "property": "refractive index and optical absorption", "method": {"name": "r²SCAN+rVV10 by independent particles, moved to HSE06's gap, without excitons, local fields, phonons or spin–orbit coupling", "program": "dft", "known_error": "In our tests on 54 crystals with direct gaps over 1.2 eV, it missed the refractive index measured below the gap by 3% on average, while Abbe numbers were about a quarter too high, and absorption near the edge was often only half the measured."}, "notes": ["The onsets rest on HSE06's gap, which is too narrow in such halides, and leave out excitons, which lower a real edge and so take back part of that error. In our tests on five, that gap lay from 1.5 eV under the measured edge of absorption to 0.3 above it.", "Coordinates of k are in the reciprocal axes of the conventional cell.", "The remaining notes are on the crystal's structure and ground state.", "The gap of a halide in r²SCAN+rVV10 is typically 25 to 35% too narrow, by our tests."], "values": {"refractive_index_at_long_wavelengths": 1.7, "electronic_permittivity": 2.9, "refractive_index_at_589_nm": 1.72, "refractive_index_at_589_nm_by_polarisation": {"along a": 1.7, "along b": 1.73, "along c": 1.75}, "birefringence_at_long_wavelengths": 0.048, "birefringence_at_589_nm": 0.052, "abbe_number": 51, "onset_of_direct_absorption_at_1_per_μm_eV": 6.29, "onset_above_band_gap_eV": 0.09, "onset_of_direct_absorption_at_10_per_μm_eV": 6.48, "direct_absorption_at_589_nm_per_μm": 0, "efficiency_of_an_ideal_solar_cell_0.5_μm_thick_by_direct_absorption_percent": 0.0}, "structure": {"cell": {"a": 7.44, "b": 10.137, "c": 7.055}, "sites": [["Cs", "4g", 0.0207, 0.2441, 0], ["B", "4g", 0.4042, 0.546, 0], ["Cl", "4g", 0.4571, 0.7295, 0], ["Cl", "8h", 0.2397, 0.01, 0.2832]], "relaxed_in": "r²SCAN+rVV10", "starting_structure": "a calculated one from the Alexandria database"}, "ground_state": {"method": "r²SCAN+rVV10", "program": "dft", "energy_above_hull_meV_per_atom": 14, "magnetic_order": "none"}, "notes_on_the_results": {"notes": ["Every transition is moved up by 0.90 eV, which makes the least direct gap 6.27 eV, as in HSE06. The band gap in HSE06 is 6.19 eV, and without phonons nothing is absorbed between the two.", "The transition across r²SCAN+rVV10's least direct gap, at the zone-boundary point k = (0.5, 0.5, 0), is weak: its Kane energy 2|p|²/m is 0.83 eV, as a mean over polarisations (1.5 along a, 0.98 along b and 0.00 along c). Several states lie at each end, and the Kane energy is summed over those at one end. The first transition at that point whose mean Kane energy is 1 eV or more lies 1.23 eV higher.", "Some polarisation reaches 1 per μm at 6.27 eV, and at 6.37 eV all of them do, a spread of 0.10 eV. By axis, it is first reached at 6.27 eV along a, 6.28 eV along b and 6.37 eV along c.", "Up to 13 eV, the mean ε₂, smoothed by 0.1 eV, has peaks of 0.74 at 6.6 eV, 1.4 at 7.7 eV, 5.5 at 10.0 eV and 4.9 at 11.5 eV."]}, "run_times": {"this_property": ["HSE06 single point with band energies (20 atoms, 12 k-points, bands at 6 k-points): 29 s on 16 vCPUs (Intel Xeon).", "r²SCAN+rVV10 single point with independent-particle optics (20 atoms, 36 k-points, 18-point k-mesh for the optics, 162 bands, k·p interpolation between the k-points): 1.9 min on 4 vCPUs (Intel Xeon).", "r²SCAN+rVV10 single point with independent-particle optics (20 atoms, 36 k-points, 1 k-point for the optics, 54 empty bands): 69 s on 4 vCPUs (Intel Xeon).", "Together these used 20 vCPU-minutes."]}}